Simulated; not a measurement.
{"formula": "Sr2Pd3CuAs4", "space_group": "P-4m2", "property": "plasma frequency and Fermi velocity", "method": {"name": "r²SCAN", "program": "The DFT code and BoltzTraP2 26.3.1", "known_error": "In our tests on 28 metals, its plasma frequencies missed the measured ones by 13% in the median and were mostly too high, most of all in the magnets Fe and FeSn, at 1.7 and 2.6 times the measured."}, "notes": ["BoltzTraP2 interpolated the bands from 1680 irreducible k-points. The sums over the Fermi surface are at 300 K, without spin–orbit coupling. The plasma frequency is Drude's, unscreened. All electrons are taken to have one mean free path λ, which isn't calculated. Correlations that make electrons heavier are left out."], "structure": {"cell": {"a": 4.408, "c": 10.155}, "sites": [["Sr", "2g", 0, 0.5, 0.2478], ["Pd", "1a", 0, 0, 0], ["Pd", "2g", 0, 0.5, 0.6218], ["Cu", "1b", 0.5, 0.5, 0], ["As", "1c", 0.5, 0.5, 0.5], ["As", "1d", 0, 0, 0.5], ["As", "2g", 0, 0.5, 0.8701]], "relaxed_in": "r²SCAN", "starting_structure": "a calculated one from the Alexandria database"}, "values": {"plasma_frequency_eV": 4.07, "rms_fermi_velocity_1e5_m_per_s": 5.81, "resistivity_times_mean_free_path_1e-16_ohm_m2": 18.2, "lowest_plasma_frequency_eV": 3.12, "highest_plasma_frequency_eV": 4.47, "resistivity_times_mean_free_path_along_best_axis_1e-16_ohm_m2": 15.2, "resistivity_times_mean_free_path_along_worst_axis_1e-16_ohm_m2": 30.0}, "ground_state": {"method": "r²SCAN", "program": "dft", "energy_above_hull_meV_per_atom": 16, "magnetic_order": "none"}, "notes_on_the_results": {"notes": ["The plasma frequency is 4.47 eV in the ab plane and 3.12 along c, with a root mean square of 4.07. On their own k-mesh, these sums have 0.37 states per eV and atom at the Fermi level.", "The resistivity times λ is 15.2 × 10⁻¹⁶ Ω m² in the ab plane and 30.0 along c, with a harmonic mean of 18.2."]}, "run_times": {"this_property": ["r²SCAN single point with band energies (10 atoms, 256 k-points, bands at 50 k-points): 24 s on 4 vCPUs (AMD EPYC).", "r²SCAN single point with band energies, 9 runs (10 atoms, 256 k-points): from 14 s (bands at 115 k-points) to 40 s (bands at 320 k-points) on 16 vCPUs (AMD EPYC), summing to 4.6 min.", "BoltzTraP2, band interpolation and Boltzmann transport, 5 runs (10 atoms, 5 bands): from 5 s (50 irreducible k-points) to 24 s (1,680 irreducible k-points) on 4 vCPUs (AMD EPYC), summing to 48 s.", "Together these used 78 vCPU-minutes."]}}